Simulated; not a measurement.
{"formula": "Pd2RhSe4", "space_group": "P-1", "property": "Bader charges", "method": {"name": "r²SCAN, with Bader's analysis of the density", "program": "our DFT code", "known_error": "In our tests on over 100 crystals, our DFT code's and VASP's mean charges of an element differed by 0.01 e in the median, and by about 0.3 e at most, in perchlorates, where our DFT code's match a calculation with all the electrons."}, "notes": ["Sites are numbered by element in the order of the structure's list, and are given only where an element's atoms differ by 0.05 e or more.", "A Bader charge is not an oxidation state: in a salt it's usually smaller, and in an alloy it also counts how the atoms share the space.", "Our own script averages the atoms' charges, and gives any maximum of the density on a bond between two like atoms of a non-metal or metalloid to those atoms.", "Electrons between the atoms, as in an electride, count as an atom's unless the density has a maximum there."], "values": {"mean_charges_e": {"Pd": 0.23, "Rh": 0.3, "Se": -0.19}, "charges_of_unlike_sites_e": {"Se1": -0.14, "Se2": -0.24}, "mean_basin_volumes_Å3": {"Pd": 16.9, "Rh": 15.7, "Se": 21.6}}, "structure": {"cell": {"a": 3.937, "b": 6.245, "c": 6.289, "alpha": 64.55, "beta": 86.74, "gamma": 77.41}, "sites": [["Pd", "2i", 0.3371, 0.4522, 0.3114], ["Rh", "1a", 0, 0, 0], ["Se", "2i", 0.0923, 0.7777, 0.4412], ["Se", "2i", 0.4138, 0.2428, 0.0367]], "relaxed_in": "r²SCAN", "starting_structure": "a calculated one from the Alexandria database"}, "ground_state": {"method": "r²SCAN", "program": "our DFT code", "energy_above_hull_meV_per_atom": 81, "magnetic_order": "none"}, "run_times": {"this_property": ["Our DFT code, r²SCAN single point with Bader charges (7 atoms, 704 k-points): 12 s on 16 vCPUs (AMD EPYC)."]}}